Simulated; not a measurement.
{"formula": "PaSbH2", "space_group": "R-3m", "property": "spin–orbit splittings at the band edges", "method": {"name": "r²SCAN with spin–orbit coupling", "program": "dft", "known_error": "In our tests on 11 semiconductors with no atom heavier than tellurium, r²SCAN's split-off energies were typically 5% under the measured ones (in Carrier and Wei, arXiv:cond-mat/0403409), while its gaps are usually too narrow, and its spin splittings have had only one test against measurement (Sakano et al., arXiv:1205.3005)."}, "notes": ["The bands, and so the gap, were made self-consistent with spin–orbit coupling, with no atom moved.", "The crystal has an inversion, which with time reversal keeps every level twofold, so no band's spins are split.", "Coordinates of k are in the reciprocal axes of the conventional cell.", "The remaining notes are on the crystal's structure and ground state.", "Few compounds of Pa have been made, so a missing competing phase is likelier than usual."], "caution": "The crystal's structure or ground state is in some doubt; see the notes after the results.", "structure": {"cell": {"a": 3.828, "c": 13.959}, "sites": [["Pa", "3a", 0, 0, 0], ["Sb", "3b", 0, 0, 0.5], ["H", "6c", 0, 0, 0.3025]], "relaxed_in": "r²SCAN", "starting_structure": "a calculated one from the Alexandria database"}, "values": {"r²SCAN_gap_without_the_coupling_eV": 0.38, "r²SCAN_gap_with_the_coupling_eV": 0.34, "valence_top_at": "Γ", "conduction_bottom_at": "near k = (0.32, 0.32, 0)", "valence_spin_splitting_meV": 0, "valence_spin_splitting_coefficient_α_eV_Å": 0, "conduction_spin_splitting_meV": 0, "conduction_spin_splitting_coefficient_α_eV_Å": 0}, "ground_state": {"method": "r²SCAN", "program": "dft", "energy_above_hull_meV_per_atom": 0, "magnetic_order": "none"}, "notes_on_the_results": {"notes": ["Without the coupling, neither edge is a threefold level that lies clear of the other bands, so no split-off energy is given.", "The remaining notes are on the crystal's structure and ground state.", "In r²SCAN, a gap as narrow as this crystal's is often half the real one, or less."]}, "run_times": {"this_property": ["r²SCAN+SOC single point with band energies (4 atoms, 245 k-points, with a search for the band edges over many further k-points): 15 s on 4 vCPUs (Intel Xeon)."]}}